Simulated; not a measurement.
{"material": "amorphous Zr₅₄Hf₃₈Ba₈ oxynitride with 25% N", "nominal_atomic_percent": {"Ba": 2.96, "Hf": 14.04, "N": 15.76, "O": 47.29, "Zr": 19.95}, "how_its_cells_were_made": "The learned potential PET-MAD-S 1.6 cooled 6 melts of about 101 atoms (starting temperature 4300 to 4500 K) at 94 to 290 K/ps, with its pressure corrected to DFT's, to 45% of their starting temperature, and then to 300 K in a few ps. VASP, in r²SCAN+rVV10 without spin, then relaxed each glass's atoms and volume at 0 K. Springs kept the hot anions from pairing. So fast a quench leaves more disorder than a real glass has, and the composition may really crystallise or unmix.", "cell": "Number 6 of 6. One cell's values scatter about the glass's.", "atoms_in_the_cell": {"Ba": 3, "Hf": 14, "N": 16, "O": 47, "Zr": 20}, "structure": {"method": "A learned potential's quench, last relaxed in r²SCAN+rVV10 by our DFT code.", "cubic_cell_side_angstrom": 11.123, "positions_angstrom": {"Ba": [[3.7, 8.42, 2.62], [4.41, 4.72, 10.76], [3.76, 3.19, 7.49]], "Hf": [[10.74, 5.78, 8.41], [10.83, 9.64, 9.08], [1.52, 5.8, 1.78], [6.45, 0.73, 9.41], [9.04, 0.66, 3.79], [5.62, 0.56, 1.84], [5.6, 8.85, 10.83], [2.09, 9.77, 6.84], [4.32, 0.51, 4.67], [8.82, 0.29, 7.03], [7.88, 6.79, 9.42], [2.35, 7.88, 9.69], [7.5, 3.52, 8.33], [0.74, 8.1, 4.57]], "N": [[0.23, 9.14, 6.36], [2.52, 0.26, 5.68], [8.61, 10.28, 5.27], [2.33, 1.74, 9.08], [7.99, 2.16, 6.73], [9.57, 5.73, 10.09], [5.53, 2.05, 3.43], [10.44, 9.51, 11.09], [1.78, 0.45, 0.69], [9.47, 0.12, 1.78], [7.27, 8.02, 5.87], [1.04, 6.21, 3.75], [2.46, 2.85, 3.96], [8.3, 2.55, 4.0], [6.34, 8.25, 9.02], [1.74, 9.93, 8.94]], "O": [[7.65, 7.7, 0.16], [0.42, 7.63, 8.98], [10.63, 2.21, 10.55], [5.76, 2.57, 8.97], [2.61, 8.19, 5.39], [6.84, 5.16, 9.39], [9.57, 4.03, 7.75], [1.0, 9.14, 2.92], [10.56, 0.54, 8.21], [8.21, 8.32, 2.62], [6.42, 4.3, 6.75], [9.94, 7.46, 4.62], [5.21, 6.78, 6.65], [3.11, 6.28, 8.74], [3.9, 11.09, 2.74], [4.98, 0.16, 10.7], [6.03, 4.46, 4.19], [5.91, 4.71, 1.64], [3.46, 5.08, 5.43], [3.68, 8.67, 7.65], [1.28, 3.89, 1.07], [0.51, 0.97, 3.09], [8.16, 5.38, 2.57], [8.18, 1.8, 9.41], [10.6, 5.65, 1.63], [5.1, 1.64, 6.11], [9.0, 3.28, 1.08], [9.06, 9.55, 8.06], [3.39, 5.43, 2.3], [0.64, 4.31, 9.38], [5.17, 7.13, 0.65], [6.0, 9.59, 1.6], [9.06, 6.82, 7.7], [8.62, 5.13, 5.27], [6.69, 10.84, 7.74], [1.98, 7.08, 0.36], [3.83, 2.69, 1.45], [7.62, 10.71, 10.76], [10.8, 3.97, 4.25], [3.63, 9.11, 10.67], [6.0, 7.24, 3.65], [10.21, 1.26, 5.49], [7.16, 11.12, 3.21], [0.82, 3.0, 6.5], [5.26, 9.9, 5.08], [6.92, 1.89, 0.91], [1.13, 5.87, 6.68]], "Zr": [[9.9, 5.69, 3.59], [0.49, 2.31, 8.71], [1.13, 1.51, 4.96], [1.51, 4.66, 5.08], [2.86, 0.1, 10.17], [4.28, 3.86, 3.2], [6.67, 6.01, 5.45], [8.58, 9.44, 0.92], [6.57, 2.71, 5.28], [9.28, 8.42, 6.35], [10.48, 4.3, 0.05], [9.58, 3.31, 5.82], [0.34, 10.49, 1.57], [7.03, 9.22, 4.12], [8.9, 1.43, 0.21], [7.33, 3.42, 2.33], [6.78, 6.69, 1.88], [3.23, 6.72, 6.75], [5.8, 8.82, 7.2], [1.99, 2.15, 1.87]]}}, "density": {"method": "The volume that VASP's r²SCAN+rVV10 gave after the learned potential's quench.", "known_error": "It was 4% from the measured density (root mean square) in 45 oxide glasses and dense films.", "g_per_cm3": 6.89}, "thermal_conductivity": {"method": "Calculated by the harmonic theory of Allen and Feldman, in r²SCAN+rVV10 without spin, by our plane-wave PAW DFT code. That relaxed the cell's atoms again at its volume, to 0.003 eV/Å, and found its force constants by perturbation theory, at 500 eV and Γ. They were interpolated to 4×4×4 wavevectors, with the long-ranged forces of the Born charges. A mode's diffusivity sums its couplings to the others by the heat flux, and we gave that sum's delta function a Gaussian's standard deviation of 1.1 meV, which is four spacings of the lower half of the modes. The modes have Bose–Einstein statistics, and the structure is frozen at every temperature. Anharmonicity, the long free paths of sound waves, any electrons' heat and a film's interfaces are left out.", "known_error": "It usually reads low, and it failed its check on films. For about 55 bulk oxide glasses at room temperature, it gave a median 0.8 of the measured value, and 0.65 to 1.1 for eight in ten. About a quarter of those were measured as diffusivities, which we multiplied by our own heat capacities. For 19 oxide and nitride films the median was 0.8 too, but that range was 0.5 to 1.6, and it predicted the changes between one laboratory's films no better than assuming none. In–Zn and In–Ga–Zn oxides read 0.45 to 0.75, and no oxide of Hf or Zr could be checked. Other temperatures are nearly unchecked, and the cold values can be much lower still, as Si₃N₄'s was at 100 K.", "at_300_k_w_per_m_k": 0.75, "along_x_y_and_z_at_300_k_w_per_m_k": [0.721, 0.763, 0.766], "by_temperature_w_per_m_k": {"100 K": 0.386, "150 K": 0.525, "200 K": 0.626, "250 K": 0.698, "300 K": 0.75, "400 K": 0.815, "500 K": 0.851, "600 K": 0.872}}, "dielectric_response": {"method": "Perturbation theory in r²SCAN+rVV10 by our DFT code, on a shifted 2×2×2 mesh, with the ions' part from the harmonic modes at Γ. One soft mode can dominate that part in a cell.", "known_error": "These weren't themselves checked against measurements. In 356 oxide cells both constants were a median 2% above those of a method in VASP, whose static constant erred by about 25% against measured oxides. That one was 1.6 to 1.8 times too high for five of nine films with much La or Zr, and only 0.4 to 0.6 of the four highest measured constants, those of Nb₂O₅, SrTa₂O₆, LaLuO₃ and a bismuth borate.", "electronic_dielectric_constant": 5.08, "static_dielectric_constant": 21.8, "mean_born_charges_e": {"Ba": 2.97, "Hf": 4.77, "N": -3.25, "O": -2.6, "Zr": 4.92}}, "notes_on_the_results": {"remarks": ["1 of the 6 melts showed Bragg peaks at first, and ended amorphous only when cooled again, faster."]}, "run_times": ["r²SCAN+rVV10 relaxation, perturbation theory with a field and Allen–Feldman sums in our DFT code (100 atoms): 774 s on 16 vCPUs (AMD EPYC)."]}